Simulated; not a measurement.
{"formula": "W6Mo3Cr", "space_group": "P2_1/m", "property": "Bader charges", "method": {"name": "r²SCAN, with Bader's analysis of the density", "program": "our DFT code", "known_error": "In our tests on over 100 crystals, our DFT code's and VASP's mean charges of an element differed by 0.01 e in the median, and by about 0.3 e at most, in perchlorates, where our DFT code's match a calculation with all the electrons."}, "notes": ["Sites are numbered by element in the order of the structure's list, and are given only where an element's atoms differ by 0.05 e or more.", "A Bader charge is not an oxidation state: in a salt it's usually smaller, and in an alloy it also counts how the atoms share the space.", "Our own script averages the atoms' charges, and gives any maximum of the density on a bond between two like atoms of a non-metal or metalloid to those atoms.", "Electrons between the atoms, as in an electride, count as an atom's unless the density has a maximum there.", "The values leave out spin–orbit coupling.", "The remaining notes are on the crystal's structure and ground state.", "r²SCAN puts the magnetic metals Cr, Fe and Co too low in energy beside many of their compounds, so one that has been made can seem unstable, most of all where that element is among its competing phases."], "values": {"mean_charges_e": {"W": -0.09, "Mo": 0.07, "Cr": 0.33}, "charges_of_unlike_sites_e": {"W1": -0.04, "W2": -0.11, "W3": -0.17, "W4": -0.05, "W5": -0.12, "W6": -0.06, "Mo1": 0.04, "Mo2": 0.11, "Mo3": 0.06}, "mean_basin_volumes_Å3": {"W": 16.4, "Mo": 14.8, "Cr": 11.2}}, "structure": {"cell": {"a": 7.681, "b": 4.434, "c": 9.406, "beta": 105.8}, "sites": [["W", "2e", 0.049, 0.25, 0.3993], ["W", "2e", 0.2573, 0.25, 0.9999], ["W", "2e", 0.3508, 0.25, 0.2969], ["W", "2e", 0.4503, 0.25, 0.6033], ["W", "2e", 0.6453, 0.25, 0.1936], ["W", "2e", 0.8485, 0.25, 0.8026], ["Mo", "2e", 0.1528, 0.25, 0.702], ["Mo", "2e", 0.7494, 0.25, 0.5002], ["Mo", "2e", 0.9479, 0.25, 0.0987], ["Cr", "2e", 0.5491, 0.25, 0.9025]], "relaxed_in": "r²SCAN", "starting_structure": "a calculated one from the Alexandria database"}, "ground_state": {"method": "r²SCAN", "program": "our DFT code", "energy_above_hull_meV_per_atom": 54, "magnetic_order": "none"}, "run_times": {"this_property": ["Our DFT code, r²SCAN single point with Bader charges (20 atoms, 280 k-points): 69 s on 16 vCPUs (Intel Xeon)."]}}